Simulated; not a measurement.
{"compound": "Ta(NMe2)4Cl", "formula": "C8H24ClN4Ta", "g_per_mol": 392.7, "ligands_with_charges_guessed_from_their_bond_lengths": {"NMe2": "C[N-]C, bound by 1 N", "Cl": "[Cl-], bound by 1 Cl"}, "crystal": "The start is a measured structure (at 173 K, Chen et al., 2009, doi:10.1021/om800362t; COD 4068254). As it's used here, it's in P2_1/c and is made of molecules, with 4 C8H24ClN4Ta in a primitive cell.", "method": "Plane-wave PAW DFT in VASP 6.6.1, at 520 eV, without spin–orbit coupling. rev-vdW-DF2 relaxed the crystal, with its cell and in its starting symmetry unless a mode at Γ proved clearly unstable, and the free molecule. r²SCAN-D4, r²SCAN+rVV10 and, in all but the dearest crystals, PBE0-D4 are single points on those structures. The compound is taken to stay this crystal and to evaporate whole: melting, other crystal forms, the loss of a ligand and decomposition weren't calculated, so a value doesn't show that it can be sublimed. Each molecule is in a cube that keeps it over 9 Å from its images, with a dipole correction. The crystal's k-mesh is 2×2×1 for its energies, in a primitive cell of 8.6×11.6×14.4 Å, and repeats over at least 10.5 Å for its relaxation. PBE0's exact exchange is cut off at 7 Å in both phases. No larger or smaller molecule was tried in the vapour. Its vibrations weren't calculated, so it has no vapour pressure, and the crystal's stability is untested.", "known_errors": ["In a check against measurements, rev-vdW-DF2 met our marks for enthalpies and temperatures, but missed our mark for changes between like compounds. They're mostly halides, carbonyls, cyclopentadienyls and β-diketonates, with no amide or alkoxide. Some vibrations, single points and gases' shapes were redone after its first scores.", "On 69 measured crystals the enthalpy's mean error was 13% in rev-vdW-DF2, 13% in r²SCAN-D4, 19% in r²SCAN+rVV10 and 11% in PBE0-D4, with biases of +8%, +3%, +17% and +3%. Part of that is the measurements', as two of one compound differ by 13% on average, in the 39 that have several. In rev-vdW-DF2 the change between 92 like pairs was off by 14 kJ/mol (81% of its mean size), with the right sign in 40 of the 53 changes of 10 kJ/mol or more.", "On 29, the kelvins at which a measured pressure is reached were off by 8%, 12%, 8% and 12%, in that order of methods, and the pressures by a mean 1.0, 1.6, 1.0 and 1.7 powers of ten. For the 16 metal-organics, hypothetical packings included, log10 of the calculated pressure over the measured one averaged +1.2, +1.9, +0.1 and +2.4, and 9 M(acac)3's entropies of sublimation were 12 to 20% too high, which r²SCAN+rVV10's high enthalpies offset.", "Hypothetical packings were off by 24% in 25 enthalpies and 15% in 6 temperatures, in rev-vdW-DF2. The worst temperature, ZrBr4's, was off by -44%.", "A second DFT program, our DFT code, repeated 44 early crystals' static energies on the same structures. It differed by a mean 1.5% in r²SCAN+rVV10, but was always lower in rev-vdW-DF2: by 4 to 7% for compounds with carbon, and by up to 18% for halides.", "In small crystals, 680 eV (six tested) or finer grids (five) moved the static energies by 0.6% at most. Another 3 Å on the least vacuum and the mesh's least repeat (eleven) moved them by up to 0.3%, or 2% in SbI3. A larger cell for the vibrations moved six crystals' entropies by up to 1.6%, and their lowest optical modes by up to 7%, but in 39 whose first cell had forces of over 0.04 eV/Å it moved the entropy by up to 6%, and in 17 of those a low mode by 10 to 58%. ", "For a random 30 early molecules of over 35 atoms, a longer search of the gas's shapes, from another seed, gained at most 0.6 kJ/mol (0.3% of the static energy). "], "spin": {"net_unpaired_electrons": "0", "about": "No other spin of the crystal's own molecule was calculated."}, "sublimation": [{"change": "Ta(NMe2)4Cl, crystal → Ta(NMe2)4Cl, gas", "static_energy_kJ_per_mol": {"rev-vdW-DF2": 103.7, "r²SCAN-D4": 91.6, "r²SCAN+rVV10": 107.1, "PBE0-D4": 86.3, "range": "20.8 kJ/mol, 21% of their mean size"}, "enthalpy_at_298_K_kJ_per_mol_guessed_as_2RT_less": {"rev-vdW-DF2": 98.8, "r²SCAN-D4": 86.6, "r²SCAN+rVV10": 102.2, "PBE0-D4": 81.3, "range": "20.9 kJ/mol, 23% of their mean size"}}], "parts_of_the_first_static_energy_kJ_per_mol": {"parting_the_rigid_molecules_in_rev-vdW-DF2": 107.1, "their_relaxing_in_the_gas_in_rev-vdW-DF2": -3.4, "the_D4_term_of_r²SCAN-D4": 55.1, "the_D4_term_of_PBE0-D4": 88.9}, "in_rev-vdW-DF2": {"mean_bonds_Å": {"measured": {"Ta–Cl": 2.508, "Ta–N": 1.98}, "relaxed_crystal": {"Ta–Cl": 2.513, "Ta–N": 1.999}, "gas": {"Ta–Cl": 2.465, "Ta–N": 2.002}}, "crystal": {"density_g_per_cm3": 1.859, "short_contacts_between_molecules_Å": {"Cl···H": 2.67, "H···H": 2.14, "C···H": 2.88}, "space_group": "P2_1/c", "hall_symbol": "-P 2ybc", "cell_Å_and_degrees": [8.55, 11.597, 15.22, 90.0, 111.638, 90.0], "fractional_sites": "Ta 0.6940 0.2868 0.8778; Cl 0.6138 0.4960 0.8711; N 0.7357 0.3065 0.7595; N 0.4680 0.2503 0.8814; N 0.8850 0.3211 0.9991; N 0.7485 0.1172 0.8790; C 0.8876 0.3587 0.7559; C 0.6105 0.2812 0.6668; C 0.3567 0.1594 0.8271; C 0.3900 0.3154 0.9362; C 0.8927 0.4092 0.0690; C 0.0451 0.2589 0.0283; C 0.7289 0.0424 0.9514; C 0.8178 0.0519 0.8202; H 0.9421 0.3056 0.7138; H 0.9833 0.3688 0.8275; H 0.8604 0.4455 0.7230; H 0.5688 0.3617 0.6254; H 0.4994 0.2387 0.6726; H 0.6617 0.2232 0.6262; H 0.4163 0.1070 0.7880; H 0.3192 0.1019 0.8744; H 0.2392 0.1962 0.7749; H 0.2791 0.3642 0.8891; H 0.4766 0.3780 0.9837; H 0.3461 0.2560 0.9793; H 0.9366 0.3708 0.1408; H 0.7694 0.4494 0.0544; H 0.9841 0.4775 0.0702; H 0.1505 0.3206 0.0431; H 0.0675 0.2092 0.0943; H 0.0479 0.1985 0.9733; H 0.6536 0.9650 0.9191; H 0.6664 0.0883 0.9927; H 0.8528 0.0115 0.0010; H 0.9423 0.0145 0.8632; H 0.8338 0.1073 0.7657; H 0.7336 0.9793 0.7846"}, "gas": {"Ta(NMe2)4Cl": {"search": "The learned potential OrbMol-v2 relaxed 32 shaken starts, with any groups turned, and no other isomer tried. DFT relaxed the shape that it has in the crystal's start, and the potential's lowest. They ended within 0.3 kJ/mol.", "ligand_atoms_at_bonding_distance": "Ta has 1 Cl and 4 N", "dipole_D": 3.78, "structure_Å": "Ta -0.031 0.035 0.025; Cl -1.345 1.282 1.697; N 1.386 1.435 0.117; N -1.563 0.127 -1.221; N 0.102 -1.492 1.314; N 1.019 -0.953 -1.414; C 1.993 2.067 -1.044; C 1.854 2.028 1.362; C -1.705 1.123 -2.262; C -2.751 -0.680 -1.011; C 0.186 -1.397 2.767; C 0.056 -2.888 0.894; C 0.569 -1.547 -2.660; C 2.423 -1.279 -1.189; H 1.694 3.131 -1.124; H 1.695 1.551 -1.968; H 3.099 2.040 -0.975; H 2.961 2.003 1.407; H 1.457 1.491 2.232; H 1.528 3.083 1.449; H -0.767 1.687 -2.394; H -1.965 0.661 -3.236; H -2.502 1.849 -2.007; H -3.596 -0.049 -0.673; H -2.574 -1.437 -0.231; H -3.054 -1.201 -1.940; H -0.712 -1.836 3.246; H 0.255 -0.353 3.094; H 1.071 -1.951 3.137; H 0.951 -3.440 1.247; H -0.831 -3.398 1.321; H 0.007 -2.972 -0.199; H 1.171 -1.182 -3.519; H -0.486 -1.312 -2.843; H 0.682 -2.651 -2.645; H 2.790 -0.814 -0.263; H 3.055 -0.929 -2.030; H 2.569 -2.375 -1.107"}}}, "run_times": ["r²SCAN single point on a molecule, to choose its spin, in VASP (38 atoms): 66 s on 16 vCPUs (Intel Xeon).", "rev-vdW-DF2 relaxation of a crystal and its cell in VASP (152 atoms): 939 s on 16 vCPUs (AMD EPYC).", "single points on a crystal, up to r²SCAN+rVV10, in VASP (152 atoms): 318 s on 16 vCPUs (AMD EPYC).", "single points on a crystal, up to PBE0, in VASP (152 atoms): 1,911 s on 16 vCPUs (Intel Xeon).", "rev-vdW-DF2 single point on a molecule in its crystal's shape, in VASP (38 atoms): 113 s on 16 vCPUs (AMD EPYC).", "a search of a molecule's shapes, with the learned potential OrbMol-v2 (38 atoms): 104 s on 8 vCPUs (Intel Xeon).", "rev-vdW-DF2 relaxation of a molecule in VASP, 2 runs (38 atoms): 341 to 1,860 s each on 16 vCPUs (AMD EPYC, Intel Xeon).", "single points on a molecule, up to r²SCAN+rVV10, in VASP (38 atoms): 420 s on 16 vCPUs (AMD EPYC).", "single points on a molecule, up to PBE0, in VASP (38 atoms): 333 s on 16 vCPUs (AMD EPYC)."]}